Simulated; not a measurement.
{"formula": "K3Co2Cl8", "space_group": "P-1", "property": "relaxed structure and formation energy", "method": {"name": "r²SCAN+U+rVV10 (U = 2.3 eV on Co)", "program": "dft", "known_error": "On oxides and halides with a U in our tests, it missed measured formation enthalpies by 0.03 eV per atom and volumes by 2% on average. Its competing phases and elements may have used any of our builds. Put on one zero, their energies agreed within 0.13 meV per atom in nine of ten, but about one magnetic run in fifty ended in another state."}, "notes": ["A learned potential took the relaxation's first steps, and DFT finished it. No distortion of lower symmetry was looked for, except any that an order of spins or orbitals brings, so the crystal may be unstable against one.", "The hull is built from a list of measured and predicted phases of these elements, in the same method. Most of those were relaxed by a learned potential and then loosely by DFT, which in a few left the potential's cell as it was.", "The energies of the metals with a U, and of O₂, F₂ and Cl₂, each have a shift that is fitted to measured formation enthalpies.", "The states at the Fermi level are averaged over about 0.1 eV.", "A label such as K1 counts that element's sites, in the structure's order.", "The formation energy is relative to bcc K, Co's fitted energy and Cl₂'s fitted energy.", "r²SCAN+U+rVV10 can choose the wrong magnetic order, or give one to a crystal that really has none.", "With a U, an order of the d orbitals can distort a crystal far more than it really does."], "caution": "Some of these results are doubtful; see the notes after them.", "structure": {"cell": {"a": 6.912, "b": 6.97, "c": 9.37, "alpha": 68.5, "beta": 68.47, "gamma": 60.72}, "sites": [["K", "1a", 0, 0, 0], ["K", "2i", 0.2043, 0.2034, 0.3951], ["Co", "2i", 0.4075, 0.4087, 0.7783], ["Cl", "2i", 0.2189, 0.6884, 0.3075], ["Cl", "2i", 0.2187, 0.7758, 0.6861], ["Cl", "2i", 0.3132, 0.3319, 0.0385], ["Cl", "2i", 0.3208, 0.2102, 0.6914]], "relaxed_in": "r²SCAN+U+rVV10 (U = 2.3 eV on Co)", "before_relaxation": {"source": "a calculated one from the Alexandria database", "space_group": "R-3m", "cell": {"a": 7.135, "c": 26.262}, "sites": [["K", "3a", 0, 0, 0], ["K", "6c", 0, 0, 0.2049], ["Co", "6c", 0, 0, 0.4067], ["Cl", "6c", 0, 0, 0.323], ["Cl", "18h", 0.1645, 0.8355, 0.1018]]}}, "values": {"formation_energy_eV_per_atom": -1.492, "energy_above_hull_meV_per_atom": 61, "band_gap_eV": 0.0, "states_at_fermi_level_per_eV_per_atom": 0.51, "unenhanced_sommerfeld_coefficient_mJ_per_K2_per_mol_of_atoms": 1.19, "density_g_per_cm3": 2.42, "volume_Å3_per_atom": 27.41, "magnetic_order": "antiferromagnetic", "kind_of_order_is_decided_in_this_method": false, "net_moment_μB_per_formula_unit": 0.0, "dimensions_of_bonding": 3, "is_polar": false, "nearest_neighbours_Å": {"Co–Cl": 2.21, "K–Cl": 3.02}, "neighbours": {"K1": "6 Cl (2 at 3.27, 2 at 3.28 and 2 at 3.34 Å) [6 more Cl at 4.00 to 4.08 Å]", "K2": "10 Cl (7 at 3.02 to 3.22 and 3 at 3.84 to 3.97 Å)", "Co": "4 Cl (1 at 2.21 and 3 at 2.22 Å) [CoCl₄ tetrahedron]", "Cl1 and Cl2": "1 Co at 2.22 Å and 4 K (3 at 3.21 to 3.34 and 1 at 3.84 to 3.91 Å)", "Cl3": "1 Co at 2.21 Å and 1 K at 3.02 Å", "Cl4": "1 Co at 2.22 Å and 3 K (1 at 3.18, 1 at 3.20 and 1 at 3.28 Å)"}, "lowest_mixture_of_other_formulas": [{"formula": "KCoCl3", "space_group": "Pnma", "share_of_atoms": 0.769, "formation_energy_eV_per_atom": -1.556, "structure_is_by_analogy": true}, {"formula": "KCl3", "space_group": "Pnma", "share_of_atoms": 0.154, "formation_energy_eV_per_atom": -1.197, "structure_is_from": "our own calculations"}, {"formula": "KCl", "space_group": "Fm-3m", "share_of_atoms": 0.077, "formation_energy_eV_per_atom": -2.232, "structure_is_from": "the Materials Project"}], "energy_above_that_mixture_meV_per_atom": 61}, "notes_on_the_results": {"notes": ["The crystal's relaxation began in space group R-3m with 13 atoms in the primitive cell, and didn't keep that symmetry.", "Another structure of this formula, one from Alexandria in space group R-3m, lies 4 meV per atom above the crystal, which counts as a tie, and has nearly the same volume.", "The magnetic order is undecided, since the lowest states are too close to rank with confidence.", "Occupations of the d shells' natural orbitals, out of 1 for each spin, with U = 2.3 eV on Co: Co, majority 1.00 × 5 and minority 0.99, 0.72, 0.18, 0.17, 0.15.", "The electrons with a U may settle in several states, and this is the lowest that a search found in this cell. The orbitals with a U have less symmetry than the starting structure, and the atoms were free to follow.", "Any gap is under 0.05 eV. Its Fermi level lies about 0.1 eV below a gap of about 2.5 eV, with 2 holes between them for every 26 atoms.", "The crystal comes out as a metal with its U, which suits insulators: a U favours moments, and an order of charges or orbitals that would open a gap can be missed."]}, "run_times": {"relaxation_and_ground_state": ["The learned potential PET-OMat, first guess at the structure, which DFT may not use (13 atoms): 6 s on 4 vCPUs (Intel Xeon).", "r²SCAN+U+rVV10 single point (13 atoms, 25 k-points, spin-polarised): 89 s on 4 vCPUs (Intel Xeon).", "r²SCAN+U+rVV10 search for the lowest filling of the orbitals, 3 runs (13 atoms, spin-polarised, light settings): from 6.7 min (2×2×2 k-mesh) to 10 min (12 k-points) on 4 vCPUs (Intel Xeon), summing to 24 min.", "r²SCAN+U+rVV10 search for the lowest filling of the orbitals (26 atoms, 8 k-points, spin-polarised, light settings): 40 s on 16 vCPUs (Intel Xeon).", "r²SCAN+U+rVV10 single point, 6 runs (13 atoms, spin-polarised): from 19 s (30 k-points) to 51 s (25 k-points) on 4 vCPUs (Intel Xeon), summing to 3.0 min.", "r²SCAN+U+rVV10 single point, 45 runs: from 9 s (13 atoms, 100 k-points, light settings) to 2.1 min (26 atoms, 144 k-points, spin-polarised) on 16 vCPUs, summing to 22 min.", "r²SCAN+U+rVV10 relaxation, 9 runs (spin-polarised): from 31 s (13 atoms, 245 k-points, 2 steps) to 4.9 min (26 atoms, 144 k-points, 8 steps) on 16 vCPUs (Intel Xeon), summing to 14 min.", "r²SCAN+U+rVV10 single point with band energies (26 atoms, 144 k-points, bands at 200 k-points, spin-polarised): 3.2 min on 16 vCPUs (Intel Xeon).", "Together these used 13 vCPU-hours."]}}